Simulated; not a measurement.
{"formula": "CdZn3Se4", "space_group": "P-4m2", "property": "point defect", "of": {"defect": "In on Cd's site"}, "method": {"name": "r²SCAN+rVV10 supercell at one k-point, searched from several starting structures in PBEsol, corrected for its size, and set against HSE06's band edges", "program": "VASP 6.6.1, with our DFT code for the band edges and the permittivity, and pydefect 0.10.1 for the correction", "known_error": "Twenty donors' levels were 0.15 eV from measured ones on average, but the seven deeper than 0.1 eV were 0.4 off and the worst 1.4; formation energies were 0.5 eV off for Schottky and Frenkel pairs, nearly all in halides, and a like calculation of neutral oxygen vacancies was 0.8 eV off."}, "notes": ["Charges from +1 to −1 were calculated, in a supercell of 64 atoms whose images lie 11.5 Å apart. There, at one mean-value k-point, away from Γ, VASP relaxed eleven defect structures with PBEsol, and then, with r²SCAN+rVV10, the best at each charge that the defect held. A relaxation stops, often at its first step in the second functional, once it is predicted to gain under 4 meV more in the first or 8 meV in the second, and that gain is counted. One that runs out of steps may have up to 50 meV left. The size correction (after Kumagai and Oba) uses a static permittivity of 9.5 to 9.6 by axis.", "Only the nearest neighbours are listed, so longer bonds may be left out.", "The remaining notes are on the crystal's structure and ground state.", "The gap in r²SCAN+rVV10 is typically 20 to 30% too narrow, by our tests."], "structure": {"cell": {"a": 4.051, "c": 11.604}, "sites": [["Cd", "1a", 0, 0, 0], ["Zn", "1d", 0, 0, 0.5], ["Zn", "2f", 0.5, 0.5, 0.2616], ["Se", "2g", 0, 0.5, 0.1432], ["Se", "2g", 0, 0.5, 0.6192]], "relaxed_in": "r²SCAN+rVV10", "starting_structure": "a calculated one from the Alexandria database"}, "values": {"host_band_gap_eV": 2.11, "stable_charges": [1, 0], "transition_levels": [{"charges": "+1/0", "above_valence_band_eV": 2.09, "below_conduction_band_eV": 0.02, "kind": "shallow donor"}], "formation_energy_with_fermi_level_at_valence_band_top_eV": {"+1": -1.13, "0": 0.96, "-1": 3.44}, "formation_energy_with_fermi_level_in_mid_gap_eV": -0.08, "growth_for_these_energies": {"favours_the_defect": "most", "chemical_potentials_from_elements_at_0_K_eV": {"In": 0.0, "Cd": -0.14}, "in_equilibrium_with": ["the phases into which the crystal would decompose, in its place", "solid ZnSe from the Materials Project", "solid InSe from the Materials Project"]}}, "ground_state": {"method": "r²SCAN+rVV10", "program": "our DFT code", "energy_above_hull_meV_per_atom": 10, "magnetic_order": "none"}, "notes_on_the_results": {"notes": ["Aligned by the mean electrostatic potential, HSE06's valence-band top lies 0.31 eV below r²SCAN+rVV10's, and its conduction-band bottom 0.26 eV above r²SCAN+rVV10's, whose gap is 1.54 eV with the supercell's settings. Unless it is said below, a deep level stays put while those edges move, so its depth changes by that edge's shift.", "The level (+1/0) is shallow: no deeper state of its electron was found by a search that began in PBEsol, and a hydrogen-like model with a calculated band mass of 0.13 free-electron masses binds it by roughly 0.019 eV. No negative state was found to be stable in the gap (though the crossing (+1/−1) lies only 0.18 eV inside the conduction band).", "At a charge of +1, it has 4 Se at 2.57 Å, where Cd had 4 Se at 2.62 Å.", "At a charge of −1 it or the atoms near it can rearrange, but the best such structure that was found misses being stable by 0.37 eV where it comes nearest: it has 4 Se at 2.75 to 3.16 Å and 1 Cd at 3.03 Å, where Cd had 4 Se at 2.62 Å, and lies 1.0 Å off the site.", "These energies put the crystal 10 meV per atom above its competing phases of other formulas, which is within the functional's error, so it is taken as level with them, which narrows the chemical potentials' range or fixes them.", "With the Fermi level less than 1.13 eV above the valence-band top its energy is below zero, so it would form until it had pushed the Fermi level back."]}, "run_times": {"this_property": ["Our DFT code, r²SCAN single point, 2 runs (8 atoms): 9 s (50 k-points) and 14 s (196 k-points) on 4 vCPUs (AMD EPYC).", "Our DFT code, r²SCAN single point with band energies, 3 runs (8 atoms): from 7 s (50 k-points, bands at 3 k-points) to 16 s (50 k-points, bands at 58 k-points) on 4 vCPUs (AMD EPYC), summing to 33 s.", "Our DFT code, HSE06 single point (8 atoms, 50 k-points): 25 s on 16 vCPUs (AMD EPYC).", "Our DFT code, r²SCAN DFPT Γ-point phonons, permittivity and Born charges with their ground state (8 atoms, 100 k-points, 324-point k-mesh for the density and further k-points of its own for the field's response): 54 s on 16 vCPUs (AMD EPYC).", "pydefect, finite-size charge corrections, 16 runs: 2 to 3 s each on 4 vCPUs (AMD EPYC), summing to 40 s.", "Its runs, timed or not, include those on the perfect crystal, and any on an element, but not those behind its hull of competing phases."]}}